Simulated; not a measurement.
{"formula": "Pb2P3O10", "space_group": "Cm", "property": "optical response and colour of a metal", "method": {"name": "r²SCAN", "program": "dft", "known_error": "In our tests on 21 metals, its reflectance near 633 nm missed the measured one by 4 percentage points in the median, but by 19 to 28 in copper, TiN and AuAl₂, and in an earlier test by 38 in VN."}, "notes": ["The spectrum is that of independent particles, without local fields or spin–orbit coupling. The free electrons' damping isn't calculated, but taken as 0.1 eV. The transitions between bands are smeared by 0.1 eV, and their lifetimes, which would smooth peaks and dips, are left out.", "A reflectance is a flat surface's at normal incidence, and the colour is that of its mirror reflection in daylight. They and ε are means over polarisations. The film is free-standing and has that mean ε, and the sunlight is AM1.5G. The sphere is far smaller than the wavelength, and a value for a range is a mean over photon energy.", "The lowest plasmon is taken as the first energy at which ε₁ rises through zero with an ε₂ under 2, or under 5 if that zero is sharp. The strongest peak of energy loss can lie far higher. Over 8 eV ε₁ often grazes zero, so the plasmon can be many eV wide, and another zero could have counted. Its energy hasn't been tested against measurement."], "structure": {"cell": {"a": 5.536, "b": 14.834, "c": 4.914, "beta": 98.26}, "sites": [["Pb", "4b", 0, 0.1473, 0], ["P", "2a", 0.4526, 0, 0.7524], ["P", "4b", 0.0789, 0.3405, 0.4602], ["O", "2a", 0.2585, 0, 0.9393], ["O", "2a", 0.7163, 0, 0.873], ["O", "4b", 0.1558, 0.2831, 0.7176], ["O", "4b", 0.2976, 0.3886, 0.3776], ["O", "4b", 0.3929, 0.0839, 0.5512], ["O", "4b", 0.4148, 0.2079, 0.231]], "relaxed_in": "r²SCAN", "starting_structure": "a calculated one from the Materials Project"}, "values": {"unscreened_plasma_energy_of_free_electrons_eV": 1.47, "least_unscreened_plasma_energy_over_polarisations_eV": 1.12, "polarisation_of_plasmon_and_onset": "in the direction in which the crystal conducts best", "lowest_plasmon_eV": 23.75, "interband_onset_eV": null, "reflectance_percent": {"450 nm": 8, "550 nm": 7, "633 nm": 7, "650 nm": 7}, "permittivity_at_633_nm": {"ε1": 2.5, "ε2": 1.0}, "interband_ε2": {"0.5 eV": 2.4, "0.75 eV": 3.2, "1 eV": 2.9, "1.25 eV": 1.0, "1.5 eV": 0.55, "2 eV": 0.93, "3 eV": 0.69, "5 eV": 0.09}, "colour_CIELAB": {"L*": 32, "a*": 2, "b*": -2, "C*": 3}, "sunlight_absorbed_by_an_opaque_piece_percent": 88, "daylight_through_a_10_nm_film_percent": 90, "width_of_hyperbolic_range_eV": 0.07, "absorption_of_a_small_sphere_in_water_um2_per_um3": {"400 to 700 nm": 5.0, "700 to 1350 nm": 7.7}, "mean_interband_ε2_from_800_to_2500_nm": 2.0}, "ground_state": {"method": "r²SCAN", "program": "dft", "energy_above_hull_meV_per_atom": 64, "magnetic_order": "none"}, "notes_on_the_results": {"notes": ["The free electrons' plasma energy is 1.47 eV (1.9 at 38° from a, 1.3 along b and 1.1 at 30° from c). The plasmon is given for light polarised in the direction in which the crystal conducts best. That polarisation's ε₁ first rises through zero at 1.06 eV, but with an ε₂ of 2.0 that is too damped to count as a plasmon. With such a loss a zero counts only if its width is under a fifth of its energy, and this one's width is 0.65 eV. The lowest zero that is sharp, or has little loss, is the plasmon at 23.75 eV.", "Up to 8 eV, the mean ε₂ of the transitions between bands has local peaks of 4.0 at 0.9 eV, 1.1 at 1.8 eV and 4.0 at 7.4 eV. For light polarised in the direction in which the crystal conducts best, the ε₂ of the transitions between bands is already over 1 at 0.3 eV, the lowest energy that is looked at, so no onset is given. But it falls under 1 higher up. Counting only energies below 5 eV, it stays there longest from 3.16 eV, and that stretch ends at 5.69 eV. A clear window, in which it stays under 1 just above the plasmon, is looked for only where the plasmon lies under 5 eV.", "At 633 nm, depending on the polarisation, the reflectance runs from 6 to 9%, a contrast of 3 points.", "Between 0.5 and 5 eV, a small sphere of it in water absorbs with its most prominent peak at 1.03 eV, where its cross-section for each volume is 16 μm² per μm³ and ε is −0.31 + 2.6i. The sphere's plasmon needs ε₁ near −3.5 and a small ε₂.", "From 0.61 eV to 0.68 eV the crystal is hyperbolic: ε₁ is negative for one polarisation and positive for another, and in both larger in size than ε₂. The loss matters least at 0.66 eV, where ε is −3.0 + 2.3i at 39° from a and 3.3 + 2.5i at 31° from c. Its lower end is set by the positive ε₁, and just beyond it ε is 2.0 + 2.1i at 29° from c. Its upper end is set by the negative ε₁, and just beyond it ε is −2.2 + 2.3i at 40° from a."]}, "run_times": {"this_property": ["r²SCAN single point with independent-particle optics (15 atoms, 320 k-points, 63 empty bands): 14 min on 16 vCPUs (AMD EPYC)."]}}